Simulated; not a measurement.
{"formula": "Tl2Cu2SnS4", "space_group": "Ibam", "property": "the band gap as a Kohn–Sham gap plus an explicit derivative discontinuity", "method": {"name": "the GLLB-SC potential, starting from the crystal as relaxed in r²SCAN", "program": "GPAW 26.7.0", "run_in": "GLLB-SC", "in_general": "Kuisma and colleagues' potential (2010) models exact exchange, and jumps when an electron is added. It runs self-consistently on the ground state's structure, in any antiferromagnetic order, without spin–orbit coupling. Against measured gaps (Tran and Blaha's list, 2017), at measured cells, ours err by 0.35 eV without bias for 29 common s–p semiconductors. They average 0.8 eV too high for 19 wide-gap insulators, and 0.9 too low for four copper(I) compounds. GPAW gives the levels and the discontinuity, and our own scripts find the band edges. Any check in JDFTx uses pseudopotentials from an atomic solver of our own, since it can't read GPAW's files."}, "values": {"band_gap_in_GLLB-SC_in_eV": 1.25, "excess_of_the_least_direct_gap_over_the_band_gap_in_GLLB-SC_in_eV": 0.46}, "structure": {"cell": {"a": 5.29, "b": 11.503, "c": 13.614}, "sites": [["Tl", "8j", 0.2364, 0.3789, 0], ["Cu", "8g", 0, 0.2748, 0.25], ["Sn", "4a", 0, 0, 0.25], ["S", "16k", 0.2328, 0.1308, 0.1448]], "relaxed_in": "r²SCAN", "starting_structure": "a measured one from the Crystallography Open Database"}, "notes_on_the_results": {"notes": ["Band gap in GLLB-SC, by GPAW, on the structure that r²SCAN gave: 1.25 eV, indirect, from a point near k = (0.35, 0, 0) to Γ. The least direct gap is 1.71 eV, at a point near k = (0.29, 0, 0). Here k is in the reciprocal axes of the conventional cell.", "The Kohn–Sham levels lie 0.88 eV apart, and the derivative discontinuity raises the empty ones by 0.38 eV.", "Band gap in r²SCAN itself, by our DFT code in the ground state: 0.43 eV, indirect, from a point near k = (0.35, 0, 0) to Γ."]}, "run_times": {"this_calculation": ["GPAW, GLLB-SC ground state and band-edge search (18 atoms, 72 k-points): 15 min on 16 vCPUs (AMD EPYC)."]}}